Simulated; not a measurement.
{"series": "dissociative adsorption, as the crystal changes (reaction: Si₄H₁₀(g) → Si₂H₅* + Si₂H₅*; face: (001)-2×1; cover of the other sites: none; site: whichever two nearby dimer atoms give the lowest path)", "what_changes": "the crystal", "about": "These values are gathered from the members' own records, and the series may have further members that aren't given here. A pair of members is compared in the methods that have both. The methods disagree on it if two put it in opposite orders, each by more than any stated margin, and it's otherwise too close to tell if one is within that margin. Signs are counted likewise. A percentage is null where the mean size is within the margin. Agreement between methods doesn't show that they're right.", "quantities": [{"quantity": "the barrier from the lowest earlier minimum on the surface to the saddle, in eV", "methods_and_checks": ["Plane-wave PAW DFT on slabs in the DFT code, with no zero-point terms. A learned potential proposed the structures, r²SCAN+rVV10 converged them, and any other method is a single point on those. This sort of step missed our check against measurements. Against 3 measured activation energies of hydrides' and HCl's sticking on Si(001) and Ge(001), with zero-point terms added and the lowest of our mechanisms for each, r²SCAN+rVV10 was off by 0.33 eV on average (98% of their mean size), and too low in each. On the same structures the error was 0.26 eV (77%) in HSE06-D3(BJ), 0.21 eV (62%) in rev-vdW-DF2, 0.19 eV (57%) in RPBE. An apparent activation energy of sticking is only a rough measure of the saddle's energy from the gas. RPBE has no dispersion term, so can put a state that dispersion binds, as it does a large adsorbed molecule, far too high. The methods' agreement is therefore also counted without it."], "members": [{"member": "Ge, at whichever two nearby dimer atoms give the lowest path (bare Ge and bare Ge)", "note": "Its own record lists a doubt.", "r²SCAN+rVV10": 0.88, "HSE06-D3(BJ)": 1.07, "rev-vdW-DF2": 0.9, "RPBE": 0.88}, {"member": "Si, at whichever two nearby dimer atoms give the lowest path (bare Si and bare Si)", "note": "Its own record lists a doubt.", "r²SCAN+rVV10": 0.4, "HSE06-D3(BJ)": 0.41, "rev-vdW-DF2": 0.42, "RPBE": 0.46}], "agreement": {"margin": 0.03, "all methods but RPBE": {"on_each_member's_sign": {"agree": 2, "disagree": 0}, "on_each_pair's_order": {"agree": 1, "disagree": 0}}, "all methods": {"on_each_member's_sign": {"agree": 2, "disagree": 0}, "on_each_pair's_order": {"agree": 1, "disagree": 0}}, "HSE06-D3(BJ) against r²SCAN+rVV10": {"on_each_member's_sign": {"agree": 2, "disagree": 0}, "on_each_pair's_order": {"agree": 1, "disagree": 0}, "mean_difference": 0.1, "mean_absolute_difference_as_percent_of_the_mean_size": 15.6, "mean_absolute_difference_in_changes_between_members_as_percent_of_their_mean_size": 37.5}, "rev-vdW-DF2 against r²SCAN+rVV10": {"on_each_member's_sign": {"agree": 2, "disagree": 0}, "on_each_pair's_order": {"agree": 1, "disagree": 0}, "mean_difference": 0.02, "mean_absolute_difference_as_percent_of_the_mean_size": 3.1, "mean_absolute_difference_in_changes_between_members_as_percent_of_their_mean_size": 0.0}, "RPBE against r²SCAN+rVV10": {"on_each_member's_sign": {"agree": 2, "disagree": 0}, "on_each_pair's_order": {"agree": 1, "disagree": 0}, "mean_difference": 0.03, "mean_absolute_difference_as_percent_of_the_mean_size": 4.7, "mean_absolute_difference_in_changes_between_members_as_percent_of_their_mean_size": 12.5}}}, {"quantity": "the largest rise on the whole way from the reactants to the products, any desorption included, in eV", "methods_and_checks": ["Plane-wave PAW DFT on slabs in the DFT code, with no zero-point terms. A learned potential proposed the structures, r²SCAN+rVV10 converged them, and any other method is a single point on those. This sort of step missed our check against measurements. Against 3 measured activation energies of hydrides' and HCl's sticking on Si(001) and Ge(001), with zero-point terms added and the lowest of our mechanisms for each, r²SCAN+rVV10 was off by 0.33 eV on average (98% of their mean size), and too low in each. On the same structures the error was 0.26 eV (77%) in HSE06-D3(BJ), 0.21 eV (62%) in rev-vdW-DF2, 0.19 eV (57%) in RPBE. An apparent activation energy of sticking is only a rough measure of the saddle's energy from the gas. RPBE has no dispersion term, so can put a state that dispersion binds, as it does a large adsorbed molecule, far too high. The methods' agreement is therefore also counted without it."], "members": [{"member": "Ge, at whichever two nearby dimer atoms give the lowest path (bare Ge and bare Ge)", "note": "Its own record lists a doubt.", "r²SCAN+rVV10": 0.88, "HSE06-D3(BJ)": 1.07, "rev-vdW-DF2": 0.9, "RPBE": 1.49}, {"member": "Si, at whichever two nearby dimer atoms give the lowest path (bare Si and bare Si)", "note": "Its own record lists a doubt.", "r²SCAN+rVV10": 0.4, "HSE06-D3(BJ)": 0.41, "rev-vdW-DF2": 0.42, "RPBE": 0.63}], "agreement": {"margin": 0.03, "all methods but RPBE": {"on_each_member's_sign": {"agree": 2, "disagree": 0}, "on_each_pair's_order": {"agree": 1, "disagree": 0}}, "all methods": {"on_each_member's_sign": {"agree": 2, "disagree": 0}, "on_each_pair's_order": {"agree": 1, "disagree": 0}}, "HSE06-D3(BJ) against r²SCAN+rVV10": {"on_each_member's_sign": {"agree": 2, "disagree": 0}, "on_each_pair's_order": {"agree": 1, "disagree": 0}, "mean_difference": 0.1, "mean_absolute_difference_as_percent_of_the_mean_size": 15.6, "mean_absolute_difference_in_changes_between_members_as_percent_of_their_mean_size": 37.5}, "rev-vdW-DF2 against r²SCAN+rVV10": {"on_each_member's_sign": {"agree": 2, "disagree": 0}, "on_each_pair's_order": {"agree": 1, "disagree": 0}, "mean_difference": 0.02, "mean_absolute_difference_as_percent_of_the_mean_size": 3.1, "mean_absolute_difference_in_changes_between_members_as_percent_of_their_mean_size": 0.0}, "RPBE against r²SCAN+rVV10": {"on_each_member's_sign": {"agree": 2, "disagree": 0}, "on_each_pair's_order": {"agree": 1, "disagree": 0}, "mean_difference": 0.42, "mean_absolute_difference_as_percent_of_the_mean_size": 65.6, "mean_absolute_difference_in_changes_between_members_as_percent_of_their_mean_size": 79.2}}}, {"quantity": "the saddle's energy from the gas, in eV", "methods_and_checks": ["Plane-wave PAW DFT on slabs in the DFT code, with no zero-point terms. A learned potential proposed the structures, r²SCAN+rVV10 converged them, and any other method is a single point on those. This sort of step missed our check against measurements. Against 3 measured activation energies of hydrides' and HCl's sticking on Si(001) and Ge(001), with zero-point terms added and the lowest of our mechanisms for each, r²SCAN+rVV10 was off by 0.33 eV on average (98% of their mean size), and too low in each. On the same structures the error was 0.26 eV (77%) in HSE06-D3(BJ), 0.21 eV (62%) in rev-vdW-DF2, 0.19 eV (57%) in RPBE. An apparent activation energy of sticking is only a rough measure of the saddle's energy from the gas. RPBE has no dispersion term, so can put a state that dispersion binds, as it does a large adsorbed molecule, far too high. The methods' agreement is therefore also counted without it."], "members": [{"member": "Ge, at whichever two nearby dimer atoms give the lowest path (bare Ge and bare Ge)", "note": "Its own record lists a doubt.", "r²SCAN+rVV10": 0.01, "HSE06-D3(BJ)": -0.2, "rev-vdW-DF2": 0.16, "RPBE": 1.49}, {"member": "Si, at whichever two nearby dimer atoms give the lowest path (bare Si and bare Si)", "note": "Its own record lists a doubt.", "r²SCAN+rVV10": -0.58, "HSE06-D3(BJ)": -0.88, "rev-vdW-DF2": -0.51, "RPBE": 0.63}], "agreement": {"margin": 0.03, "all methods but RPBE": {"on_each_member's_sign": {"agree": 1, "disagree": 1}, "on_each_pair's_order": {"agree": 1, "disagree": 0}}, "all methods": {"on_each_member's_sign": {"agree": 0, "disagree": 2}, "on_each_pair's_order": {"agree": 1, "disagree": 0}}, "HSE06-D3(BJ) against r²SCAN+rVV10": {"on_each_member's_sign": {"agree": 1, "disagree": 0, "too_close_to_tell": 1}, "on_each_pair's_order": {"agree": 1, "disagree": 0}, "mean_difference": -0.255, "mean_absolute_difference_as_percent_of_the_mean_size": 86.4, "mean_absolute_difference_in_changes_between_members_as_percent_of_their_mean_size": 15.3}, "rev-vdW-DF2 against r²SCAN+rVV10": {"on_each_member's_sign": {"agree": 1, "disagree": 0, "too_close_to_tell": 1}, "on_each_pair's_order": {"agree": 1, "disagree": 0}, "mean_difference": 0.11, "mean_absolute_difference_as_percent_of_the_mean_size": 37.3, "mean_absolute_difference_in_changes_between_members_as_percent_of_their_mean_size": 13.6}, "RPBE against r²SCAN+rVV10": {"on_each_member's_sign": {"agree": 0, "disagree": 1, "too_close_to_tell": 1}, "on_each_pair's_order": {"agree": 1, "disagree": 0}, "mean_difference": 1.34, "mean_absolute_difference_as_percent_of_the_mean_size": 455.9, "mean_absolute_difference_in_changes_between_members_as_percent_of_their_mean_size": 45.8}}}, {"quantity": "the adsorption energy, in eV", "methods_and_checks": ["Plane-wave PAW DFT on slabs in the DFT code, with no zero-point terms. A learned potential proposed the structures, r²SCAN+rVV10 converged them, and any other method is a single point on those. This sort of step missed our check against measurements. Against 3 measured activation energies of hydrides' and HCl's sticking on Si(001) and Ge(001), with zero-point terms added and the lowest of our mechanisms for each, r²SCAN+rVV10 was off by 0.33 eV on average (98% of their mean size), and too low in each. On the same structures the error was 0.26 eV (77%) in HSE06-D3(BJ), 0.21 eV (62%) in rev-vdW-DF2, 0.19 eV (57%) in RPBE. An apparent activation energy of sticking is only a rough measure of the saddle's energy from the gas. RPBE has no dispersion term, so can put a state that dispersion binds, as it does a large adsorbed molecule, far too high. The methods' agreement is therefore also counted without it."], "members": [{"member": "Ge, at whichever two nearby dimer atoms give the lowest path (bare Ge and bare Ge)", "note": "Its own record lists a doubt.", "r²SCAN+rVV10": -0.87, "HSE06-D3(BJ)": -1.26, "rev-vdW-DF2": -0.74, "RPBE": 0.61}, {"member": "Si, at whichever two nearby dimer atoms give the lowest path (bare Si and bare Si)", "note": "Its own record lists a doubt.", "r²SCAN+rVV10": -0.98, "HSE06-D3(BJ)": -1.29, "rev-vdW-DF2": -0.94, "RPBE": 0.18}], "agreement": {"margin": 0.03, "all methods but RPBE": {"on_each_member's_sign": {"agree": 2, "disagree": 0}, "on_each_pair's_order": {"agree": 0, "disagree": 0, "too_close_to_tell": 1}}, "all methods": {"on_each_member's_sign": {"agree": 0, "disagree": 2}, "on_each_pair's_order": {"agree": 0, "disagree": 0, "too_close_to_tell": 1}}, "HSE06-D3(BJ) against r²SCAN+rVV10": {"on_each_member's_sign": {"agree": 2, "disagree": 0}, "on_each_pair's_order": {"agree": 0, "disagree": 0, "too_close_to_tell": 1}, "mean_difference": -0.35, "mean_absolute_difference_as_percent_of_the_mean_size": 37.8, "mean_absolute_difference_in_changes_between_members_as_percent_of_their_mean_size": 72.7}, "rev-vdW-DF2 against r²SCAN+rVV10": {"on_each_member's_sign": {"agree": 2, "disagree": 0}, "on_each_pair's_order": {"agree": 1, "disagree": 0}, "mean_difference": 0.085, "mean_absolute_difference_as_percent_of_the_mean_size": 9.2, "mean_absolute_difference_in_changes_between_members_as_percent_of_their_mean_size": 81.8}, "RPBE against r²SCAN+rVV10": {"on_each_member's_sign": {"agree": 0, "disagree": 2}, "on_each_pair's_order": {"agree": 1, "disagree": 0}, "mean_difference": 1.32, "mean_absolute_difference_as_percent_of_the_mean_size": 142.7, "mean_absolute_difference_in_changes_between_members_as_percent_of_their_mean_size": 290.9}}}, {"quantity": "the reaction energy, in eV", "methods_and_checks": ["Plane-wave PAW DFT on slabs in the DFT code, with no zero-point terms. A learned potential proposed the structures, r²SCAN+rVV10 converged them, and any other method is a single point on those. This sort of step missed our check against measurements. Against 3 measured activation energies of hydrides' and HCl's sticking on Si(001) and Ge(001), with zero-point terms added and the lowest of our mechanisms for each, r²SCAN+rVV10 was off by 0.33 eV on average (98% of their mean size), and too low in each. On the same structures the error was 0.26 eV (77%) in HSE06-D3(BJ), 0.21 eV (62%) in rev-vdW-DF2, 0.19 eV (57%) in RPBE. An apparent activation energy of sticking is only a rough measure of the saddle's energy from the gas. RPBE has no dispersion term, so can put a state that dispersion binds, as it does a large adsorbed molecule, far too high. The methods' agreement is therefore also counted without it."], "members": [{"member": "Ge, at whichever two nearby dimer atoms give the lowest path (bare Ge and bare Ge)", "note": "Its own record lists a doubt.", "r²SCAN+rVV10": -2.04, "HSE06-D3(BJ)": -2.32, "rev-vdW-DF2": -1.67, "RPBE": -0.51}, {"member": "Si, at whichever two nearby dimer atoms give the lowest path (bare Si and bare Si)", "note": "Its own record lists a doubt.", "r²SCAN+rVV10": -2.96, "HSE06-D3(BJ)": -3.26, "rev-vdW-DF2": -2.75, "RPBE": -1.52}], "agreement": {"margin": 0.03, "all methods but RPBE": {"on_each_member's_sign": {"agree": 2, "disagree": 0}, "on_each_pair's_order": {"agree": 1, "disagree": 0}}, "all methods": {"on_each_member's_sign": {"agree": 2, "disagree": 0}, "on_each_pair's_order": {"agree": 1, "disagree": 0}}, "HSE06-D3(BJ) against r²SCAN+rVV10": {"on_each_member's_sign": {"agree": 2, "disagree": 0}, "on_each_pair's_order": {"agree": 1, "disagree": 0}, "mean_difference": -0.29, "mean_absolute_difference_as_percent_of_the_mean_size": 11.6, "mean_absolute_difference_in_changes_between_members_as_percent_of_their_mean_size": 2.2}, "rev-vdW-DF2 against r²SCAN+rVV10": {"on_each_member's_sign": {"agree": 2, "disagree": 0}, "on_each_pair's_order": {"agree": 1, "disagree": 0}, "mean_difference": 0.29, "mean_absolute_difference_as_percent_of_the_mean_size": 11.6, "mean_absolute_difference_in_changes_between_members_as_percent_of_their_mean_size": 17.4}, "RPBE against r²SCAN+rVV10": {"on_each_member's_sign": {"agree": 2, "disagree": 0}, "on_each_pair's_order": {"agree": 1, "disagree": 0}, "mean_difference": 1.48, "mean_absolute_difference_as_percent_of_the_mean_size": 59.4, "mean_absolute_difference_in_changes_between_members_as_percent_of_their_mean_size": 9.8}}}]}